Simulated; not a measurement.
{"formula": "Sc3Mg3In2", "space_group": "Amm2", "property": "Bader charges", "method": {"name": "r²SCAN, with Bader's analysis of the density", "program": "our DFT code", "known_error": "In our tests on over 100 crystals, our DFT code's and VASP's mean charges of an element differed by 0.01 e in the median, and by about 0.3 e at most, in perchlorates, where our DFT code's match a calculation with all the electrons."}, "notes": ["Sites are numbered by element in the order of the structure's list, and are given only where an element's atoms differ by 0.05 e or more.", "A Bader charge is not an oxidation state: in a salt it's usually smaller, and in an alloy it also counts how the atoms share the space.", "Our own script averages the atoms' charges, and gives any maximum of the density on a bond between two like atoms of a non-metal or metalloid to those atoms.", "Electrons between the atoms, as in an electride, count as an atom's unless the density has a maximum there."], "caution": "The crystal's structure or ground state is in some doubt; see the notes after the results.", "structure": {"cell": {"a": 5.05, "b": 6.421, "c": 11.128}, "sites": [["Sc", "2a", 0, 0, 0], ["Sc", "4e", 0.5, 0.2515, 0.4155], ["Mg", "2b", 0.5, 0, 0.6616], ["Mg", "4d", 0, 0.2461, 0.747], ["In", "2a", 0, 0, 0.4885], ["In", "2b", 0.5, 0, 0.1643]], "relaxed_in": "r²SCAN", "starting_structure": "a calculated one from the Open Quantum Materials Database"}, "values": {"mean_charges_e": {"Sc": 0.92, "Mg": 0.99, "In": -2.85}, "charges_of_unlike_sites_e": {"Sc1": 0.85, "Sc2": 0.95, "Mg1": 0.81, "Mg2": 1.07, "In1": -2.9, "In2": -2.81}, "mean_basin_volumes_Å3": {"Sc": 17.0, "Mg": 12.0, "In": 46.7}}, "ground_state": {"method": "r²SCAN", "program": "our DFT code", "energy_above_hull_meV_per_atom": 84, "magnetic_order": "antiferromagnetic"}, "notes_on_the_results": {"notes": ["The remaining notes are on the crystal's structure and ground state.", "Another structure of this formula, one from OQMD in space group Pm, lies 59 meV per atom below the crystal.", "Only some starts reach its moments, and DFT often gives such a metal moments that the real one lacks, so this one's may not be real."]}, "run_times": {"this_property": ["Our DFT code, r²SCAN single point with Bader charges (16 atoms, 252 k-points, spin-polarised): 3.2 min on 16 vCPUs (Intel Xeon)."]}}